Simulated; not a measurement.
{"formula": "Ag9Al2Sn", "space_group": "P4/mmm", "property": "relaxed structure and formation energy", "method": {"name": "r²SCAN", "program": "dft", "known_error": "On alloys and other crystals with few anions or none in our tests, it missed measured formation enthalpies by 0.05 eV per atom and volumes by 1.5% on average. Its competing phases and elements may have used any of our builds. Put on one zero, their energies agreed within 0.13 meV per atom in nine of ten, but about one magnetic run in fifty ended in another state."}, "notes": ["A learned potential took the relaxation's first steps, and DFT finished it. No distortion of lower symmetry was looked for, except any that an order of spins or orbitals brings, so the crystal may be unstable against one.", "The values with spin–orbit coupling rest on a further run, with no atom moved. All the others leave it out.", "The hull is built from a list of measured and predicted phases of these elements, in the same method. Most of those were relaxed by a learned potential and then loosely by DFT, which in a few left the potential's cell as it was.", "In our tests the cohesive energies of 22 transition metals missed by 0.4 eV per atom on average, and a compound carries its elements' errors in proportion.", "The states at the Fermi level are averaged over about 0.1 eV.", "A label such as Ag1 counts that element's sites, in the structure's order.", "The formation energy is relative to fcc Ag, fcc Al and grey Sn.", "Our list of phases has no other structure of this formula, so none was compared.", "r²SCAN puts grey tin, the reference for Sn, about 0.1 eV per atom too far below white tin, the metal (against the real difference in Mehl et al., arXiv:2010.07168). So a metal's formation energy can be about 0.1 eV too high for each Sn atom, as our fit to measured intermetallics also finds, with a wide scatter. That changes its energy above the hull only where elemental Sn is a competing phase."], "values": {"formation_energy_eV_per_atom": 0.006, "energy_above_hull_meV_per_atom": 58, "cohesive_energy_eV_per_atom": 3.02, "band_gap_eV": 0.0, "states_at_fermi_level_per_eV_per_atom": 0.3, "unenhanced_sommerfeld_coefficient_mJ_per_K2_per_mol_of_atoms": 0.71, "density_g_per_cm3": 9.1, "volume_Å3_per_atom": 17.39, "magnetic_order": "none", "formation_energy_with_spin_orbit_eV_per_atom": 0.005, "band_gap_with_spin_orbit_eV": 0.0, "states_at_fermi_level_with_spin_orbit_per_eV_per_atom": 0.3, "dimensions_of_bonding": 3, "is_polar": false, "nearest_neighbours_Å": {"Ag–Al": 2.85, "Ag–Ag": 2.86, "Ag–Sn": 2.9}, "neighbours": {"Ag1": "4 Sn at 2.90 Å and 8 Ag at 3.02 Å [cuboctahedron]", "Ag2": "8 Ag (4 at 2.87 and 4 at 2.90 Å) and 4 Al at 2.87 Å [cuboctahedron]", "Ag3": "8 Ag (4 at 2.86 and 4 at 2.87 Å) and 4 Al at 2.90 Å [cuboctahedron]", "Ag4": "2 Al at 2.85 Å, 8 Ag (2 at 2.86, 4 at 2.90 and 2 at 3.02 Å) and 2 Sn at 3.02 Å [cuboctahedron]", "Al": "12 Ag (4 at 2.85, 4 at 2.87 and 4 at 2.90 Å) [cuboctahedron]", "Sn": "12 Ag (4 at 2.90 and 8 at 3.02 Å) [cuboctahedron]"}, "lowest_mixture_of_other_formulas": [{"formula": "Ag4Al", "space_group": "P2_13", "share_of_atoms": 0.833, "formation_energy_eV_per_atom": -0.062, "structure_is_by_analogy": true}, {"formula": "Ag", "share_of_atoms": 0.083}, {"formula": "Sn", "share_of_atoms": 0.083}], "energy_above_that_mixture_meV_per_atom": 58}, "structure": {"cell": {"a": 4.1, "c": 12.417}, "sites": [["Ag", "1a", 0, 0, 0], ["Ag", "2e", 0, 0.5, 0.5], ["Ag", "2g", 0, 0, 0.3387], ["Ag", "4i", 0, 0.5, 0.1782], ["Al", "2h", 0.5, 0.5, 0.3379], ["Sn", "1c", 0.5, 0.5, 0]], "relaxed_in": "r²SCAN", "before_relaxation": {"source": "a calculated one from the Alexandria database", "space_group": "P4/mmm", "cell": {"a": 4.218, "c": 12.11}, "sites": [["Ag", "1a", 0, 0, 0], ["Ag", "2e", 0, 0.5, 0.5], ["Ag", "2g", 0, 0, 0.3398], ["Ag", "4i", 0, 0.5, 0.179], ["Al", "2h", 0.5, 0.5, 0.3381], ["Sn", "1c", 0.5, 0.5, 0]]}}, "notes_on_the_results": {"notes": ["No lower state came from starting with parallel spins."]}, "run_times": {"relaxation_and_ground_state": ["The learned potential PET-MAD, first guess at the structure, which DFT may not use (12 atoms): 12 s on 4 vCPUs (Intel Xeon).", "r²SCAN single point, 5 runs (12 atoms): from 15 s (144 k-points, light settings) to 34 s (432 k-points) on 4 vCPUs (Intel Xeon), summing to 2.1 min.", "r²SCAN relaxation, 2 runs (12 atoms): 23 s (432 k-points, 7 steps) and 25 s (243 k-points, 8 steps) on 16 vCPUs (Intel Xeon).", "r²SCAN single point with band energies (12 atoms, 200 k-points, bands at 123 k-points): 17 s on 16 vCPUs (Intel Xeon).", "r²SCAN single point with density of states (12 atoms, 147 k-points, 1,176-point k-mesh for the density of states): 14 s on 16 vCPUs (Intel Xeon).", "r²SCAN+SOC single point with density of states (12 atoms, 147 k-points, 1,176-point k-mesh for the density of states): 43 s on 16 vCPUs (Intel Xeon).", "Together these used 42 vCPU-minutes."]}}